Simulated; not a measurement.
{"formula": "MgPoO3", "space_group": "Pnma", "property": "refractive index and optical absorption", "method": {"name": "r²SCAN by independent particles, moved to HSE06's gap, without excitons, local fields, phonons or spin–orbit coupling", "program": "dft", "known_error": "In our tests on 54 crystals with direct gaps over 1.2 eV, it missed the refractive index measured below the gap by 3% on average, while Abbe numbers were about a quarter too high, and absorption near the edge was often only half the measured."}, "notes": ["If p, d or f levels of Po form a band edge, spin–orbit coupling mixes them, which can brighten a weak or forbidden transition, though not one that parity forbids, and can shrink the spread between polarisations.", "The onsets share the error of HSE06's gap. We have no test against measurement on compounds of Po or At, and in our tests on 56 of Tl, Pb or Bi, HSE06 without spin–orbit coupling missed the measured gap by 0.5 eV on average, and was usually too wide.", "Coordinates of k are in the reciprocal axes of the conventional cell.", "The remaining notes are on the crystal's structure and ground state.", "Rough estimates, from structures that learned potentials relaxed, put some other structures of this formula higher, and DFT didn't calculate them.", "Nearly all the compounds of Po from which the hull is built are copies of like elements' compounds, so a missing competing phase is likelier than usual.", "Without spin–orbit coupling, the gap in r²SCAN of a compound of Pb, Bi or Po can be far wider than the real one, as it is in PbTe and Bi₂Te₃.", "With spin–orbit coupling a gap in r²SCAN is usually too narrow, so it needn't be nearer the real one than the gap without."], "caution": "Some of these results are doubtful; see the notes after them.", "values": {"refractive_index_at_long_wavelengths": 2.28, "electronic_permittivity": 5.21, "refractive_index_at_589_nm": 2.37, "refractive_index_at_589_nm_by_polarisation": {"along a": 2.31, "along b": 2.41, "along c": 2.38}, "birefringence_at_long_wavelengths": 0.086, "birefringence_at_589_nm": 0.098, "abbe_number": 21, "onset_of_direct_absorption_at_1_per_μm_eV": 4.3, "onset_above_band_gap_eV": 0.08, "onset_of_direct_absorption_at_10_per_μm_eV": 4.56, "direct_absorption_at_589_nm_per_μm": 0, "efficiency_of_an_ideal_solar_cell_0.5_μm_thick_by_direct_absorption_percent": 0.0}, "structure": {"cell": {"a": 5.894, "b": 7.645, "c": 5.352}, "sites": [["Mg", "4a", 0, 0, 0], ["Po", "4c", 0.0426, 0.25, 0.4895], ["O", "4c", 0.4508, 0.25, 0.6402], ["O", "8d", 0.1792, 0.5605, 0.662]], "relaxed_in": "r²SCAN", "starting_structure": "a guess, made by putting other elements into another crystal's structure, with its cell estimated from like compounds, by learned potentials and a fit to DFT's volumes"}, "ground_state": {"method": "r²SCAN", "program": "dft", "energy_above_hull_meV_per_atom": 0, "magnetic_order": "none"}, "notes_on_the_results": {"notes": ["Every transition is moved up by 0.66 eV, which makes the least direct gap 4.29 eV, as in HSE06. The band gap in HSE06 is 4.22 eV, and without phonons nothing is absorbed between the two.", "The transition across r²SCAN's least direct gap, at a point near k = (0, 0.33, 0.27), is weak: its Kane energy 2|p|²/m is 0.73 eV, as a mean over polarisations (0.00 along a, 2.2 along b and 0.00 along c). The first transition at that point whose mean Kane energy is 1 eV or more lies 0.47 eV higher.", "Some polarisation reaches 1 per μm at 4.29 eV, and at 4.45 eV all of them do, a spread of 0.16 eV. By axis, it is first reached at 4.45 eV along a, 4.29 eV along b and 4.45 eV along c.", "Up to 11 eV, the mean ε₂, smoothed by 0.1 eV, has peaks of 9.6 at 6.5 eV and 7.9 at 7.6 eV.", "Spin–orbit coupling, which is left out, narrows the least direct gap by 0.60 eV, and may move the onsets by as much."]}, "run_times": {"this_property": ["HSE06 single point with band energies (20 atoms, 24 k-points, bands at 7 k-points): 34 s on 16 vCPUs (Intel Xeon).", "r²SCAN single point with independent-particle optics, 2 runs (20 atoms, 72 k-points): 36 s (1 k-point for the optics, 33 empty bands) and 11 min (55 empty bands, k·p interpolation between the k-points) on 4 vCPUs (Intel Xeon).", "Together these used 55 vCPU-minutes."]}}